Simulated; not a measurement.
{"formula": "RbCrSn2Cl8", "space_group": "P-1", "property": "magnetic ordering temperature, exchange couplings and magnons", "method": {"name": "r²SCAN+U+rVV10 (U = 1 eV on Cr) fit to collinear orders' energies, with a classical Monte Carlo", "program": "The DFT code and UppASD 6.0.2", "known_error": "On oxides and fluorides with a U it was mostly too low, and came within a quarter of the measured ordering temperature for 7 of 9 in our first test but only 1 of 11 in a second, where it gave 0.1 to 2 times the measured one, and it was far too high for a ferromagnetic iodide."}, "notes": ["The couplings are from the energies of collinear orders, with the relaxed crystal held. 14 runs were made, in cells of up to 24 atoms. The k-meshes have 16 to 18 points.", "The magnons are from linear spin-wave theory without anisotropy.", "The Curie–Weiss temperature is much rougher than an ordering temperature, and can have the wrong sign where couplings compete.", "A coupling's neighbours are the number of such pairs that an atom of its first site has, on average.", "With the same couplings, quantum spins S would have mean-field and Curie–Weiss temperatures (S + 1)/S times as large as these classical ones.", "With a U the couplings and magnons may still be too strong. Classical spins order too low, which can hide that in the temperature.", "The values leave out spin–orbit coupling.", "The remaining notes are on the crystal's structure and ground state.", "In our tests on five chlorides and bromides, the gap in r²SCAN with a U was up to 1.5 eV too narrow.", "r²SCAN+U+rVV10 can choose the wrong magnetic order, or give one to a crystal that really has none."], "values": {"neel_temperature_K": 1.8, "mean_field_temperature_K": 3.1, "curie_weiss_temperature_K": -2.5, "model_keeps_the_order": true, "magnon_bandwidth_meV": 0.59, "fastest_magnon_speed_km_per_s": 0.45, "slowest_magnon_speed_km_per_s": 0.16, "mean_spins_with_what_they_induce_μB": {"Cr": 3.0}, "chief_couplings": [{"pair": "Cr–Cr", "distance_Å": 6.43, "neighbours": 2, "spins": "opposed", "J_meV": -0.06}, {"pair": "Cr–Cr", "distance_Å": 6.73, "neighbours": 2, "spins": "opposed", "J_meV": -0.3}, {"pair": "Cr–Cr", "distance_Å": 8.13, "neighbours": 2, "spins": "parallel", "J_meV": 0.04}]}, "structure": {"cell": {"a": 6.726, "b": 6.428, "c": 8.126, "alpha": 71.44, "beta": 88.44, "gamma": 88.95}, "sites": [["Rb", "1a", 0, 0, 0], ["Cr", "1g", 0, 0.5, 0.5], ["Sn", "2i", 0.4565, 0.4677, 0.2658], ["Cl", "2i", 0.0522, 0.3969, 0.2442], ["Cl", "2i", 0.2415, 0.7724, 0.3865], ["Cl", "2i", 0.2469, 0.2482, 0.6406], ["Cl", "2i", 0.4456, 0.7681, 0.9706]], "relaxed_in": "r²SCAN+U+rVV10 (U = 1 eV on Cr)", "starting_structure": "a calculated one from the Alexandria database"}, "ground_state": {"method": "r²SCAN+U+rVV10", "program": "dft", "energy_above_hull_meV_per_atom": 23, "magnetic_order": "antiferromagnetic"}, "notes_on_the_results": {"notes": ["They are fitted to E = −Σ J e·e over pairs of unit vectors, so a positive J favours parallel spins. There are 5 couplings, out to 9.2 Å, which take in those of longer bonds. Of the couplings, 2 are too small to tell from none, and taken as none. The fit misses the energies by 0.01 meV per spin, where those energies span 0.81 meV per spin.", "All of one atom's couplings add up to: Cr +0.80 meV. In such a sum each counts as positive where it favours this order. In the model, parallel spins lie 0.72 meV per spin above this order, with the structure held.", "In the model this order is stable against every small turn, so no spiral, canting or other order lies lower."]}, "run_times": {"this_property": ["r²SCAN+U+rVV10 single point, 14 runs (24 atoms, spin-polarised): from 7 s (16 k-points) to 37 s (18 k-points) on 16 vCPUs, summing to 4.2 min.", "UppASD, classical Heisenberg Monte Carlo temperature scan with the model's ground state and spin waves (2 spins and 6 couplings per cell, supercells of some thousands of spins): 24 s on 16 vCPUs (AMD EPYC).", "Together these used 74 vCPU-minutes."]}}